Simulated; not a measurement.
{"formula": "MgPdZn3", "space_group": "P2_1/m", "property": "electric field gradients and quadrupole couplings", "method": {"name": "r²SCAN", "program": "our DFT code", "known_error": "In our tests on 74 crystals, 83 quadrupole couplings of various elements lay typically 10% from the measured ones, and within 25% four times in five, though small ones can be far off."}, "notes": ["The gradients are for atoms at rest. Vzz is the tensor's principal value of largest size. A coupling is the size of eQVzz/h, for the isotope's tabulated quadrupole moment Q (Stone, IAEA, INDC(NDS)-0833, 2021). A site's number counts its element's sites in the structure's order.", "The gradient at Pd is what is left of large parts that cancel. In our repeats of gradients over 0.3 × 10²¹ V/m² that passed our other checks, our DFT code's and VASP's sizes differed by over a quarter at 3 of 36 sites of Pd and 12 of 55 of Pt."], "caution": "Some of these results are doubtful; see the notes after them.", "values": {"sites": {"Mg": {"Vzz_1e21_V_per_m2": 1.61, "asymmetry": 0.43, "isotope": "25Mg", "quadrupole_coupling_size_MHz": 7.77, "highest_NQR_line_MHz": 2.26}, "Pd": {"Vzz_1e21_V_per_m2": 2.06, "asymmetry": 0.66, "isotope": "105Pd", "quadrupole_coupling_size_MHz": 32.9, "highest_NQR_line_MHz": 9.22}, "Zn1": {"Vzz_1e21_V_per_m2": -6.18, "asymmetry": 0.44, "Vzz_axis": "at 19° to its shortest bond (to Pd)", "isotope": "67Zn", "quadrupole_coupling_size_MHz": 18.2, "highest_NQR_line_MHz": 5.28}, "Zn2": {"Vzz_1e21_V_per_m2": 2.84, "asymmetry": 0.83, "Vzz_axis": "towards a neighbouring Zn", "isotope": "67Zn", "quadrupole_coupling_size_MHz": 8.36, "highest_NQR_line_MHz": 2.27}}}, "structure": {"cell": {"a": 4.903, "b": 5.134, "c": 6.248, "beta": 90.52}, "sites": [["Mg", "2e", 0.1362, 0.25, 0.287], ["Pd", "2e", 0.8856, 0.25, 0.8752], ["Zn", "2e", 0.6253, 0.25, 0.5282], ["Zn", "4f", 0.3538, 0.0088, 0.8241]], "relaxed_in": "r²SCAN", "starting_structure": "a calculated one from the Alexandria database"}, "ground_state": {"method": "r²SCAN", "program": "our DFT code", "energy_above_hull_meV_per_atom": 86, "magnetic_order": "none"}, "notes_on_the_results": {"notes": ["At Mg and Pd, a coarser mesh of k-points may change the gradient by up to a quarter, or by 0.04 × 10²¹ V/m² where it is small.", "Where the asymmetry is near 1, Vzz's sign and axis say little."]}, "run_times": {"this_property": ["Our DFT code, r²SCAN single point with electric field gradients, 2 runs (10 atoms): 28 s (1,210 k-points) and 49 s (2,574 k-points) on 16 vCPUs (AMD EPYC)."]}}